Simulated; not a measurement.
{"formula": "Mg4Ni2GaAl", "space_group": "P-6m2", "property": "orbital make-up of the electronic states", "method": {"name": "r²SCAN, with Löwdin's projections of the states", "program": "our DFT code", "known_error": "In our tests on 61 crystals, our DFT code and VASP agreed within 0.05 eV on a centre and 1 point on a share nine times in ten, but another choice of orbitals often changes a share by 10 to 60% of itself, and typically moves a centre by 0.1 eV, or by 0.3 for an early metal's d and 0.7 for a metal's p."}, "notes": ["Our DFT code projects the states on free atoms' orbitals, made orthogonal by Löwdin's method, and our own script averages over energy, so counts and shares are approximate.", "A shell's centre is the mean energy of the middle 80% of its filled states, over all its element's atoms, and its marks are the means around their 10% and 90% points. Its count includes its share of the bonds, so a formally empty shell has one too.", "Energies are from the Fermi level, and states are counted down to −12 eV, or −17 for Ga 4s, Ga 4p and Al 3p. A shell may have gaps between its marks, so its centre is a mean and needn't be a level. Weight in a distant band can pull a mark far out, and the centre too.", "Densities of states are of both spins, and are converged to about 5%, except beside narrow peaks and in dips. Those at the Fermi level are averaged over about 0.1 eV, so beside a steep edge they take in its tail.", "The rest of the states lies in shells that aren't named, such as most elements' outer s, or in no orbital, as between the atoms. Most metals' empty p shells aren't projected on, so their neighbours' counts and shares take in part of that weight."], "values": {"filled_shells": {"Ni 3d": {"electrons_per_atom": 9.0, "centre_eV": -1.77, "lower_mark_eV": -2.7, "upper_mark_eV": -1.0}, "Ga 4s": {"electrons_per_atom": 1.5, "centre_eV": -6.49, "lower_mark_eV": -8.4, "upper_mark_eV": -2.6}, "Ga 4p": {"electrons_per_atom": 3.2, "centre_eV": -2.69, "lower_mark_eV": -5.2, "upper_mark_eV": -0.4}, "Al 3p": {"electrons_per_atom": 3.1, "centre_eV": -2.63, "lower_mark_eV": -5.4, "upper_mark_eV": -0.4}}, "states_at_the_fermi_level_per_eV_per_atom": 0.32, "mean_states_per_eV_per_atom_in_ranges_from_the_fermi_level": {"−1.5 to 0 eV": 0.63, "−0.3 to 0 eV": 0.4, "0 to 0.3 eV": 0.25, "0 to 1.5 eV": 0.24}, "shares_at_the_fermi_level_percent": {"Al 3p": 24, "Ni 3d": 23, "Ga 4p": 23, "Ga 4s": 2, "the rest": 29}, "states_at_the_fermi_level_per_eV_per_atom_of_its_element": {"Ni 3d": 0.29, "Ga 4s": 0.044, "Ga 4p": 0.57, "Al 3p": 0.6}}, "structure": {"cell": {"a": 4.227, "c": 8.558}, "sites": [["Mg", "2g", 0, 0, 0.3337], ["Mg", "2h", "1/3", "2/3", 0.1662], ["Ni", "1a", 0, 0, 0], ["Ni", "1d", "1/3", "2/3", 0.5], ["Ga", "1e", "2/3", "1/3", 0], ["Al", "1f", "2/3", "1/3", 0.5]], "relaxed_in": "r²SCAN", "starting_structure": "a calculated one from the Open Quantum Materials Database"}, "ground_state": {"method": "r²SCAN", "program": "our DFT code", "energy_above_hull_meV_per_atom": 74, "magnetic_order": "none"}, "notes_on_the_results": {"notes": ["Within 1.5 eV of the Fermi level the density of states, per eV and atom and averaged over about 0.1 eV, is highest (2.00) at the lower end of that range. Within 1.5 eV of the Fermi level it is lowest (0.18) at +0.65 eV."]}, "run_times": {"this_property": ["Our DFT code, r²SCAN single point with density of states (8 atoms, 400 k-points, 2,592-point k-mesh for the density of states): 98 s on 4 vCPUs (Intel Xeon)."]}}